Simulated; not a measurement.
{"formula": "Ca2Cu3ZnP4", "space_group": "P-4m2", "property": "orbital make-up of the electronic states", "method": {"name": "r²SCAN, with Löwdin's projections of the states", "program": "our DFT code", "known_error": "In our tests on 61 crystals, our DFT code and VASP agreed within 0.05 eV on a centre and 1 point on a share nine times in ten, but another choice of orbitals often changes a share by 10 to 60% of itself, and typically moves a centre by 0.1 eV, or by 0.3 for an early metal's d and 0.7 for a metal's p."}, "notes": ["Our DFT code projects the states on free atoms' orbitals, made orthogonal by Löwdin's method, and our own script averages over energy, so counts and shares are approximate.", "A shell's centre is the mean energy of the middle 80% of its filled states, over all its element's atoms, and its marks are the means around their 10% and 90% points. Its count includes its share of the bonds, so a formally empty shell has one too.", "In our tests against measurement (in arXiv:1505.05245 and arXiv:2007.11150), r²SCAN put the d states of Zn and Cd 1.6 to 3.2 eV too high.", "Energies are from the Fermi level, and states are counted down to −12 eV, or −17 for Zn 3d and P 3p. A shell may have gaps between its marks, so its centre is a mean and needn't be a level. Weight in a distant band can pull a mark far out, and the centre too.", "Densities of states are of both spins, and are converged to about 5%, except beside narrow peaks and in dips. Those at the Fermi level are averaged over about 0.1 eV, so beside a steep edge they take in its tail.", "The rest of the states lies in shells that aren't named, such as most elements' outer s, or in no orbital, as between the atoms. Most metals' empty p shells aren't projected on, so their neighbours' counts and shares take in part of that weight.", "The empty d shell of Ca is projected on for the shares, and not for the counts.", "The d shell of Ca is wide enough to take in part of the neighbours' states, so its weight at the Fermi level can be too high."], "values": {"filled_shells": {"Cu 3d": {"electrons_per_atom": 9.7, "centre_eV": -3.72, "lower_mark_eV": -5.1, "upper_mark_eV": -2.2}, "Zn 3d": {"electrons_per_atom": 10.0, "centre_eV": -8.17, "lower_mark_eV": -8.3, "upper_mark_eV": -7.7}, "P 3p": {"electrons_per_atom": 4.3, "centre_eV": -4.03, "lower_mark_eV": -7.0, "upper_mark_eV": -1.1}}, "states_at_the_fermi_level_per_eV_per_atom": 0.12, "mean_states_per_eV_per_atom_in_ranges_from_the_fermi_level": {"−1.5 to 0 eV": 0.29, "−0.3 to 0 eV": 0.15, "0 to 0.3 eV": 0.1, "0 to 1.5 eV": 0.15}, "shares_at_the_fermi_level_percent": {"P 3p": 58, "Cu 3d": 19, "Ca 3d": 10, "the rest": 14}, "states_at_the_fermi_level_per_eV_per_atom_of_its_element": {"Ca 3d": 0.059, "Cu 3d": 0.076, "Zn 3d": 0.003, "P 3p": 0.18}}, "structure": {"cell": {"a": 4.076, "c": 9.777}, "sites": [["Ca", "2g", 0, 0.5, 0.2608], ["Cu", "1a", 0, 0, 0], ["Cu", "2g", 0, 0.5, 0.6235], ["Zn", "1b", 0.5, 0.5, 0], ["P", "1c", 0.5, 0.5, 0.5], ["P", "1d", 0, 0, 0.5], ["P", "2g", 0, 0.5, 0.8588]], "relaxed_in": "r²SCAN", "starting_structure": "a calculated one from the Alexandria database"}, "ground_state": {"method": "r²SCAN", "program": "our DFT code", "energy_above_hull_meV_per_atom": 81, "magnetic_order": "none"}, "notes_on_the_results": {"notes": ["Within 1.5 eV of the Fermi level the density of states, per eV and atom and averaged over about 0.1 eV, is highest (0.42) at the upper end of that range. Within 1.5 eV of the Fermi level it is lowest (0.096) at +0.30 eV."]}, "run_times": {"this_property": ["Our DFT code, r²SCAN single point with density of states, 2 runs (10 atoms, 324 k-points, 1,792-point k-mesh for the density of states): 22 to 24 s each on 16 vCPUs (AMD EPYC).", "Of these, the runs added for the analysis of the shells (methods run: r²SCAN) used 6.4 vCPU-minutes.", "Of these, the runs added for the analysis of the Fermi level (methods run: r²SCAN) used 5.9 vCPU-minutes.", "A calculation may also rest on runs that weren't added for it."]}}